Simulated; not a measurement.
{"formula": "BeSe", "space_group": "F-43m", "property": "effective masses", "method": {"name": "r²SCAN without spin–orbit coupling or phonons, as the bare bands' conductivity masses, averaged over each edge's carriers at 300 K", "program": "The DFT code and BoltzTraP2 26.3.1", "known_error": "In our tests against HSE06 with spin–orbit coupling, r²SCAN's mean masses were 8% off for the electrons of 12 semiconductors and 13% off for the holes of nine, which were mostly too light."}, "notes": ["The distance to the next band is the least at one k-point, among the states within 0.1 eV of the edge.", "Spin–orbit coupling splits a degenerate valence top, and in our tests on nine cubic crystals made the holes' density-of-states mass 1.8 times lighter.", "The remaining notes are on the crystal's structure and ground state.", "The gap in r²SCAN is typically 20 to 30% too narrow, by our tests."], "values": {"electron_mass_mₑ": 0.36, "electron_density_of_states_mass_mₑ": 0.82, "effective_density_of_conduction_states_at_300_K_per_cm3": 1.9e+19, "conduction_bottom_at": "X", "distance_to_the_next_conduction_band_eV": 1.54, "hole_mass_mₑ": 0.56, "hole_density_of_states_mass_mₑ": 1.9, "effective_density_of_valence_states_at_300_K_per_cm3": 6.5e+19, "valence_top_at": "Γ", "distance_to_the_next_valence_band_eV": 0.0}, "structure": {"cell": {"a": 5.163}, "sites": [["Be", "4a", 0, 0, 0], ["Se", "4c", 0.25, 0.25, 0.25]], "relaxed_in": "r²SCAN", "starting_structure": "a calculated one from the Materials Project"}, "ground_state": {"method": "r²SCAN", "program": "dft", "energy_above_hull_meV_per_atom": 0, "magnetic_order": "none"}, "notes_on_the_results": {"notes": ["Three bands meet at the valence top."]}, "run_times": {"this_property": ["r²SCAN single point with band energies, 6 runs (2 atoms, 7×7×7 k-mesh): from 2 s (bands at 56 k-points) to 6 s (bands at 320 k-points) on 4 vCPUs (AMD EPYC), summing to 25 s.", "BoltzTraP2, band interpolation and Boltzmann transport (2 atoms, 4 bands, 570 irreducible k-points): 55 s on 4 vCPUs (AMD EPYC).", "Together these used 5.3 vCPU-minutes."]}}